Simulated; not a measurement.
{"formula": "Sr5Cr2N6", "space_group": "C2/c", "property": "electric field gradients and quadrupole couplings", "method": {"name": "r²SCAN", "program": "dft", "known_error": "In our tests on 74 crystals, none a known magnet or with a U, 83 quadrupole couplings lay typically 10% from the measured ones, but small ones can be far off, and in four salts with nearly degenerate d orbitals Fe's Mössbauer splittings were mostly 1.6 to 3 times too large."}, "notes": ["The gradients are for atoms at rest. Vzz is the tensor's principal value of largest size. A coupling is the size of eQVzz/h, for the isotope's tabulated quadrupole moment Q (Stone, IAEA, INDC(NDS)-0833, 2021). A site's number counts its element's sites in the structure's order.", "The gradients are those of the magnetic state, whose order, uneven filling of the orbitals or slight distortion can give a site a gradient or an asymmetry that the structure's symmetry forbids. Where it makes a site's atoms differ, the largest is given. An NQR line leaves out the hyperfine field of that order, which would split it.", "The remaining notes are on the crystal's structure and ground state.", "r²SCAN can choose the wrong magnetic order, or give one to a crystal that really has none."], "caution": "Some of these results are doubtful; see the notes after them.", "values": {"sites": {"Sr1": {"Vzz_1e21_V_per_m2": -7.91, "asymmetry": 0.97, "isotope": "87Sr", "quadrupole_coupling_size_MHz": 58.3, "highest_NQR_line_MHz": 8.93}, "Sr2": {"Vzz_1e21_V_per_m2": 7.23, "asymmetry": 0.78, "isotope": "87Sr", "quadrupole_coupling_size_MHz": 53.3, "highest_NQR_line_MHz": 8.43}, "Sr3": {"Vzz_1e21_V_per_m2": 11.3, "asymmetry": 0.77, "isotope": "87Sr", "quadrupole_coupling_size_MHz": 83.5, "highest_NQR_line_MHz": 13.2}, "Cr": {"Vzz_1e21_V_per_m2": -3.22, "asymmetry": 0.99, "isotope": "53Cr", "quadrupole_coupling_size_MHz": 11.7, "highest_NQR_line_MHz": 6.72}, "N1": {"Vzz_1e21_V_per_m2": -1.46, "asymmetry": 0.29, "Vzz_axis": "towards a neighbouring Cr", "isotope": "14N", "quadrupole_coupling_size_MHz": 0.719, "highest_NQR_line_MHz": 0.592}, "N2": {"Vzz_1e21_V_per_m2": -0.86, "asymmetry": 0.79, "Vzz_axis": "towards a neighbouring Cr", "isotope": "14N", "quadrupole_coupling_size_MHz": 0.427, "highest_NQR_line_MHz": 0.405}, "N3": {"Vzz_1e21_V_per_m2": -0.93, "asymmetry": 0.7, "Vzz_axis": "at 26° to its shortest bond (to Cr)", "isotope": "14N", "quadrupole_coupling_size_MHz": 0.459, "highest_NQR_line_MHz": 0.424}}}, "structure": {"cell": {"a": 10.252, "b": 6.514, "c": 13.527, "beta": 101.35}, "sites": [["Sr", "4e", 0, 0.1128, 0.25], ["Sr", "8f", 0.0684, 0.2348, 0.9969], ["Sr", "8f", 0.1583, 0.4159, 0.7161], ["Cr", "8f", 0.2246, 0.3628, 0.4277], ["N", "8f", 0.0636, 0.4477, 0.3724], ["N", "8f", 0.1509, 0.0483, 0.6427], ["N", "8f", 0.2234, 0.0668, 0.436]], "relaxed_in": "r²SCAN", "starting_structure": "a calculated one from the Materials Project"}, "ground_state": {"method": "r²SCAN", "program": "dft", "energy_above_hull_meV_per_atom": 67, "magnetic_order": "antiferromagnetic"}, "notes_on_the_results": {"notes": ["By Löwdin's projections, N1's p orbital along the axis of Vzz holds 1.37 electrons, and the two across it 1.39 each on average; N2's p orbital along the axis of Vzz holds 1.37 electrons, and the two across it 1.40 each on average; N3's p orbital along the axis of Vzz holds 1.39 electrons, and the two across it 1.38 each on average. These counts move charge from anions to cations, so they compare only between sites with like neighbours, and to about 0.03 electron. In our tests an imbalance of under 0.2 electron followed the gradient poorly.", "Where the asymmetry is near 1, Vzz's sign and axis say little.", "The remaining notes are on the crystal's structure and ground state.", "Calculated moments can open a gap as narrow as this crystal's in one that is really a metal, as r²SCAN's do in TaSe₂, though a real gap may also be wider."]}, "run_times": {"this_property": ["r²SCAN single point with electric field gradients (26 atoms, 100 k-points, spin-polarised): 1.8 min on 16 vCPUs (AMD EPYC).", "r²SCAN single point (26 atoms, 100 k-points, spin-polarised): 2.1 min on 16 vCPUs (AMD EPYC).", "Together these used 63 vCPU-minutes."]}}